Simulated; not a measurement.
{"formula": "SrV3O9", "space_group": "C222_1", "property": "electric field gradients and quadrupole couplings", "method": {"name": "r²SCAN", "program": "dft", "known_error": "In our tests on 74 crystals, none a known magnet or with a U, 83 quadrupole couplings lay typically 10% from the measured ones, but small ones can be far off, and in four salts with nearly degenerate d orbitals Fe's Mössbauer splittings were mostly 1.6 to 3 times too large."}, "notes": ["The gradients are for atoms at rest. Vzz is the tensor's principal value of largest size. A coupling is the size of eQVzz/h, for the isotope's tabulated quadrupole moment Q (Stone, IAEA, INDC(NDS)-0833, 2021). A site's number counts its element's sites in the structure's order.", "The gradients are those of the magnetic state, whose order, uneven filling of the orbitals or slight distortion can give a site a gradient or an asymmetry that the structure's symmetry forbids. Where it makes a site's atoms differ, the largest is given. An NQR line leaves out the hyperfine field of that order, which would split it.", "The remaining notes are on the crystal's structure and ground state.", "Where the moments lie on non-metals, the gap in r²SCAN can be far narrower than a hybrid functional's.", "r²SCAN can choose the wrong magnetic order, or give one to a crystal that really has none."], "caution": "The crystal's structure or ground state is in some doubt; see the notes after the results.", "values": {"sites": {"Sr": {"Vzz_1e21_V_per_m2": -4.94, "asymmetry": 0.35, "isotope": "87Sr", "quadrupole_coupling_size_MHz": 36.4, "highest_NQR_line_MHz": 6.01}, "V1": {"Vzz_1e21_V_per_m2": 4.71, "asymmetry": 0.62, "Vzz_axis": "along b", "isotope": "51V", "quadrupole_coupling_size_MHz": 5.92, "highest_NQR_line_MHz": 1.22}, "V2": {"Vzz_1e21_V_per_m2": 3.54, "asymmetry": 0.73, "Vzz_axis": "at 86° to its shortest bond (to O)", "isotope": "51V", "quadrupole_coupling_size_MHz": 4.45, "highest_NQR_line_MHz": 0.899}, "O1": {"Vzz_1e21_V_per_m2": 3.33, "asymmetry": 0.59, "isotope": "17O", "quadrupole_coupling_size_MHz": 2.06, "highest_NQR_line_MHz": 0.585}, "O2": {"Vzz_1e21_V_per_m2": 1.3, "asymmetry": 0.47, "isotope": "17O", "quadrupole_coupling_size_MHz": 0.808, "highest_NQR_line_MHz": 0.233}, "O3": {"Vzz_1e21_V_per_m2": 3.78, "asymmetry": 0.22, "isotope": "17O", "quadrupole_coupling_size_MHz": 2.34, "highest_NQR_line_MHz": 0.695}, "O4": {"Vzz_1e21_V_per_m2": -2.4, "asymmetry": 0.32, "isotope": "17O", "quadrupole_coupling_size_MHz": 1.49, "highest_NQR_line_MHz": 0.437}, "O5": {"Vzz_1e21_V_per_m2": 9.26, "asymmetry": 0.2, "isotope": "17O", "quadrupole_coupling_size_MHz": 5.73, "highest_NQR_line_MHz": 1.71}}}, "structure": {"cell": {"a": 9.508, "b": 11.729, "c": 7.911}, "sites": [["Sr", "4a", 0.1048, 0, 0], ["V", "4a", 0.7609, 0, 0], ["V", "8c", 0.0112, 0.3369, 0.4631], ["O", "4b", 0, 0.3779, 0.25], ["O", "8c", 0.0183, 0.1993, 0.4808], ["O", "8c", 0.1467, 0.384, 0.9466], ["O", "8c", 0.138, 0.0216, 0.6659], ["O", "8c", 0.158, 0.3995, 0.5458]], "relaxed_in": "r²SCAN", "starting_structure": "a calculated one from the Alexandria database"}, "ground_state": {"method": "r²SCAN", "program": "dft", "energy_above_hull_meV_per_atom": 126, "magnetic_order": "ferromagnetic", "kind_of_order_is_decided_in_this_method": false}, "notes_on_the_results": {"notes": ["By Löwdin's projections, V1's d orbitals hold 3.26 electrons, and dxy + dx²−y² − (dxz + dyz)/2 − dz² is +0.18, with z along the axis of Vzz; V2's d orbitals hold 3.26 electrons, and dxy + dx²−y² − (dxz + dyz)/2 − dz² is +0.17, with z along the axis of Vzz. These counts move charge from anions to cations, so they compare only between sites with like neighbours, and to about 0.03 electron. A positive imbalance makes Vzz more positive, but uneven p orbitals, which aren't counted, often outweigh it.", "The remaining notes are on the crystal's structure and ground state.", "The crystal's relaxation moved far from the starting structure.", "The magnetic order is undecided, since the lowest states are too close to rank with confidence.", "The gap depends on the order: in r²SCAN and on the same k-points, another state, with opposed spins and no net moment, has a gap that is 0.11 eV wider."]}, "run_times": {"this_property": ["r²SCAN single point with electric field gradients (26 atoms, 96 k-points, spin-polarised): 42 s on 16 vCPUs (AMD EPYC).", "r²SCAN single point (26 atoms, 96 k-points, spin-polarised): 58 s on 16 vCPUs (AMD EPYC).", "Together these used 27 vCPU-minutes."]}}